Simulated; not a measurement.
{"formula": "Bi2ZnS4", "space_group": "C2/m", "property": "large polarons", "method": {"name": "r²SCAN, by Fröhlich's model and Feynman's solution of it, from the band masses, the Born charges and the vibrations at Γ", "program": "dft", "known_error": "In our tests on six simple semiconductors and halides, the electrons' coupling lay within 20% of the value that follows from measurements in five (listed by Devreese, arXiv:cond-mat/0004497) and was half of it in CuCl (whose measured phonon we took from memory), and holes, edges of d or f bands and compounds of Pb, Bi or Po weren't tested."}, "notes": ["The values leave out spin–orbit coupling.", "The remaining notes are on the crystal's structure and ground state.", "Without spin–orbit coupling, the gap in r²SCAN of a compound of Pb, Bi or Po can be far wider than the real one, as it is in PbTe and Bi₂Te₃.", "With spin–orbit coupling a gap in r²SCAN is usually too narrow, so it needn't be nearer the real one than the gap without."], "caution": "Some of these results are doubtful; see the notes after them.", "structure": {"cell": {"a": 12.78, "b": 3.99, "c": 14.508, "beta": 115.72}, "sites": [["Bi", "4i", 0.2229, 0, 0.3714], ["Bi", "4i", 0.3514, 0, 0.136], ["Zn", "2a", 0, 0, 0], ["Zn", "2c", 0, 0, 0.5], ["S", "4i", 0.0097, 0, 0.1622], ["S", "4i", 0.153, 0, 0.6661], ["S", "4i", 0.335, 0, 0.9515], ["S", "4i", 0.3935, 0, 0.5573]], "relaxed_in": "r²SCAN", "starting_structure": "a calculated one from the Open Quantum Materials Database"}, "values": {"electron_frohlich_coupling": null, "electron_polaron_binding_meV": null, "electron_polaron_mass_m_e": null, "hole_frohlich_coupling": null, "hole_polaron_binding_meV": null, "hole_polaron_mass_m_e": null, "mean_longitudinal_polar_phonon_meV": null}, "ground_state": {"method": "r²SCAN", "program": "dft", "energy_above_hull_meV_per_atom": 68, "magnetic_order": "none"}, "notes_on_the_results": {"notes": ["A vibration at Γ is imaginary, at 84i cm⁻¹, so the crystal would distort. That vibration's kinetic energy is 67% Zn and 33% S. The model can't be solved with that vibration. ε∞, which doesn't depend on the vibrations, is 9.92."]}, "run_times": {"this_property": ["r²SCAN DFPT Γ-point phonons, permittivity and Born charges with their ground state (14 atoms, 54 k-points, further k-points of its own for the field's response): 1.9 min on 16 vCPUs (Intel Xeon).", "r²SCAN single point with band energies, 2 runs (14 atoms, 36 k-points, bands at 197 k-points): 20 to 28 s each on 16 vCPUs (Intel Xeon).", "r²SCAN single point with band energies, 7 runs (14 atoms, 36 k-points): from 12 s (bands at 1 k-point) to 28 s (bands at 20 k-points) on 4 vCPUs (Intel Xeon), summing to 2.1 min.", "Together these used 52 vCPU-minutes."]}}